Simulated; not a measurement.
{"formula": "KInAs", "space_group": "C2/m", "property": "refractive index and optical absorption", "method": {"name": "r²SCAN+rVV10 by independent particles, moved to HSE06's gap, without excitons, local fields, phonons or spin–orbit coupling", "program": "dft", "known_error": "In our tests on 54 crystals with direct gaps over 1.2 eV, it missed the refractive index measured below the gap by 3% on average, while Abbe numbers were about a quarter too high, and absorption near the edge was often only half the measured."}, "notes": ["Coordinates of k are in the reciprocal axes of the conventional cell."], "caution": "Some of these results are doubtful; see the notes after them.", "structure": {"cell": {"a": 11.109, "b": 4.319, "c": 7.769, "beta": 100.84}, "sites": [["K", "4i", 0.1195, 0, 0.3295], ["In", "4i", 0.3794, 0, 0.0493], ["As", "4i", 0.181, 0, 0.7727]], "relaxed_in": "r²SCAN+rVV10", "starting_structure": "a calculated one from the Alexandria database"}, "values": {"refractive_index_at_long_wavelengths": 2.98, "electronic_permittivity": 8.88, "refractive_index_at_589_nm": 3.52, "refractive_index_at_589_nm_by_polarisation": {"along c": 3.18, "along b": 3.59, "perpendicular to the bc plane": 3.75}, "birefringence_at_long_wavelengths": 0.399, "birefringence_at_589_nm": 0.574, "abbe_number": null, "onset_of_direct_absorption_at_1_per_μm_eV": 1.23, "onset_above_band_gap_eV": 0.31, "onset_of_direct_absorption_at_10_per_μm_eV": 1.97, "direct_absorption_at_589_nm_per_μm": 13, "efficiency_of_an_ideal_solar_cell_0.5_μm_thick_by_direct_absorption_percent": 21.7}, "ground_state": {"method": "r²SCAN+rVV10", "program": "dft", "energy_above_hull_meV_per_atom": 0, "magnetic_order": "none"}, "notes_on_the_results": {"notes": ["Every transition is moved up by 0.26 eV, which makes the least direct gap 1.19 eV, as in HSE06. The band gap in HSE06 is 0.91 eV, and without phonons nothing is absorbed between the two.", "The transition across r²SCAN+rVV10's least direct gap, at a point near k = (0.72, 0, −0.16), is allowed: its Kane energy 2|p|²/m is 2.05 eV, as a mean over polarisations.", "Some polarisation reaches 1 per μm at 1.19 eV, and at 1.74 eV all of them do, a spread of 0.55 eV. The first polarisation lies at 22° from a and the last at 34° from c, 89° apart.", "Up to 8 eV, the mean ε₂, smoothed by 0.1 eV, has a peak of 15 at 4.2 eV.", "Light of 589 nm lies above the direct gap, so the index there is the real part of a complex one, which we haven't tested and which can change fast with the wavelength. The mean index rises by 0.2429 from 656 to 486 nm, for an Abbe number of 10.3, which doesn't count, since the crystal absorbs at or near those wavelengths.", "Sunlight (AM1.5G) offers 52.1 mA/cm² above the band gap of 0.91 eV, of which a film 500 nm thick on a mirror, with no reflection at its front, absorbs 38.0 by direct transitions. With only the radiative loss of a perfect absorber with that gap, a film's efficiency would be 21.7%.", "The onsets share the error of HSE06's gap. In our tests on 27 semiconductors to which it gave under 1 eV, HSE06 missed the measured gap by 0.2 eV on average.", "The remaining notes are on the crystal's structure and ground state.", "At its size, the gap in r²SCAN+rVV10 is typically 20 to 40% too narrow, by our tests, and can be under half the real one."]}, "run_times": {"this_property": ["HSE06 single point with band energies (6 atoms, 100 k-points, bands at 7 k-points): 16 s on 16 vCPUs (AMD EPYC).", "r²SCAN+rVV10 single point with independent-particle optics (6 atoms, 192 k-points, 70 bands, k·p interpolation between the k-points): 42 s on 4 vCPUs (AMD EPYC).", "r²SCAN+rVV10 single point with independent-particle optics (6 atoms, 192 k-points, 1 k-point for the optics, 11 empty bands): 19 s on 4 vCPUs (AMD EPYC).", "Together these used 8.3 vCPU-minutes."]}}